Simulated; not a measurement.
{"formula": "Hg3GeS2F6", "space_group": "P-3m1", "property": "electric field gradients and quadrupole couplings", "method": {"name": "r²SCAN+rVV10", "program": "dft", "known_error": "These runs use's own PAW data, which differ from the ground state's."}, "notes": ["The gradients are for atoms at rest. Vzz is the tensor's principal value of largest size. A coupling is the size of eQVzz/h, for the isotope's tabulated quadrupole moment Q (Stone, IAEA, INDC(NDS)-0833, 2021).", "Spin–orbit coupling is left out, which can move the gradients at and beside Hg. In our tests it moved some heavy elements' by next to nothing, and Bi's in Bi₂Se₃ by over half.", "We haven't compared a gradient at Hg with measurement, so the known error doesn't cover it.", "The remaining notes are on the crystal's structure and ground state.", "The gap of a halide in r²SCAN+rVV10 is typically 25 to 35% too narrow, by our tests."], "caution": "The crystal's structure or ground state is in some doubt; see the notes after the results.", "values": {"sites": {"Hg": {"Vzz_1e21_V_per_m2": -66.2, "asymmetry": 0.29, "Vzz_axis": "towards a neighbouring S", "isotope": "201Hg", "quadrupole_coupling_size_MHz": 620, "highest_NQR_line_MHz": 314}, "Ge": {"Vzz_1e21_V_per_m2": 0.85, "asymmetry": 0.0, "isotope": "73Ge", "quadrupole_coupling_size_MHz": 4.03, "highest_NQR_line_MHz": 0.672}, "S": {"Vzz_1e21_V_per_m2": -7.14, "asymmetry": 0.0, "isotope": "33S", "quadrupole_coupling_size_MHz": 12.0, "highest_NQR_line_MHz": 5.99}, "F": {"Vzz_1e21_V_per_m2": 13.2, "asymmetry": 0.21}}}, "structure": {"cell": {"a": 7.416, "c": 4.49}, "sites": [["Hg", "3e", 0.5, 0, 0], ["Ge", "1b", 0, 0, 0.5], ["S", "2d", "1/3", "2/3", 0.2223], ["F", "6i", 0.1158, 0.8842, 0.2736]], "relaxed_in": "r²SCAN+rVV10", "starting_structure": "a calculated one, made by putting other elements into a structure from the Materials Project or the Crystallography Open Database and relaxing it with the learned potential PET-OMat"}, "ground_state": {"method": "r²SCAN+rVV10", "program": "dft", "energy_above_hull_meV_per_atom": 55, "magnetic_order": "none"}, "notes_on_the_results": {"notes": ["The remaining notes are on the crystal's structure and ground state.", "The crystal lies 55 meV per atom above another structure of this formula, one from Alexandria in space group C2/m."]}, "run_times": {"this_property": ["r²SCAN+rVV10 single point with electric field gradients (12 atoms, 243 k-points): 24 s on 4 vCPUs (Intel Xeon)."]}}